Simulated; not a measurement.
{"formula": "Ba2Pt2Sn", "space_group": "C2/c", "property": "optical response and colour of a metal", "method": {"name": "r²SCAN", "program": "dft", "known_error": "In our tests on 21 metals, its reflectance near 633 nm missed the measured one by 4 percentage points in the median, but by 19 to 28 in copper, TiN and AuAl₂, and in an earlier test by 38 in VN."}, "notes": ["The spectrum is that of independent particles, without local fields or spin–orbit coupling. The free electrons' damping isn't calculated, but taken as 0.1 eV. The transitions between bands are smeared by 0.1 eV, and their lifetimes, which would smooth peaks and dips, are left out.", "A reflectance is a flat surface's at normal incidence, and the colour is that of its mirror reflection in daylight. They and ε are means over polarisations. The film is free-standing and has that mean ε, and the sunlight is AM1.5G. The sphere is far smaller than the wavelength, and a value for a range is a mean over photon energy.", "The lowest plasmon is taken as the first energy at which ε₁ rises through zero with an ε₂ under 2, or under 5 if that zero is sharp. The strongest peak of energy loss can lie far higher. Over 8 eV ε₁ often grazes zero, so the plasmon can be many eV wide, and another zero could have counted. Its energy hasn't been tested against measurement."], "values": {"unscreened_plasma_energy_of_free_electrons_eV": 2.5, "least_unscreened_plasma_energy_over_polarisations_eV": 2.06, "polarisation_of_plasmon_and_onset": "in the direction in which the crystal conducts best", "lowest_plasmon_eV": 10.79, "interband_onset_eV": null, "reflectance_percent": {"450 nm": 40, "550 nm": 52, "633 nm": 52, "650 nm": 52}, "permittivity_at_633_nm": {"ε1": 0.92, "ε2": 16}, "interband_ε2": {"0.5 eV": 30, "0.75 eV": 31, "1 eV": 23, "1.25 eV": 22, "1.5 eV": 20, "2 eV": 16, "3 eV": 7.9, "5 eV": 6.6}, "colour_CIELAB": {"L*": 77, "a*": -4, "b*": 10, "C*": 11}, "sunlight_absorbed_by_an_opaque_piece_percent": 50, "daylight_through_a_10_nm_film_percent": 30, "width_of_hyperbolic_range_eV": 0.0, "absorption_of_a_small_sphere_in_water_um2_per_um3": {"400 to 700 nm": 21, "700 to 1350 nm": 5.4}, "mean_interband_ε2_from_800_to_2500_nm": 25}, "structure": {"cell": {"a": 10.488, "b": 6.276, "c": 8.579, "beta": 102.95}, "sites": [["Ba", "8f", 0.1467, 0.1385, 0.1443], ["Pt", "8f", 0.1363, 0.3668, 0.4947], ["Sn", "4e", 0, 0.6207, 0.25]], "relaxed_in": "r²SCAN", "starting_structure": "a calculated one from the Alexandria database"}, "ground_state": {"method": "r²SCAN", "program": "dft", "energy_above_hull_meV_per_atom": 49, "magnetic_order": "none"}, "notes_on_the_results": {"notes": ["The free electrons' plasma energy is 2.50 eV (2.9 at 26° from c, 2.5 at 39° from a and 2.1 along b). The plasmon is given for light polarised in the direction in which the crystal conducts best. That polarisation's ε₁ first rises through zero at 0.47 eV, but with an ε₂ of 58 that is too damped to count as a plasmon. The lowest zero that is sharp, or has little loss, is the plasmon at 10.79 eV.", "Up to 8 eV, the mean ε₂ of the transitions between bands has a local peak of 11 at 4.2 eV. For light polarised in the direction in which the crystal conducts best, the ε₂ of the transitions between bands is already over 1 at 0.3 eV, the lowest energy that is looked at, so no onset is given. A clear window, in which it stays under 1 just above the plasmon, is looked for only where the plasmon lies under 5 eV.", "At 633 nm, by axis, ε is −7.8 + 15i at 13° from c, 3.6 + 16i along b and 7.0 + 19i at 26° from a. Depending on the polarisation, the reflectance runs from 46 to 61%, a contrast of 15 points.", "The absorption of a small sphere of it in water has no strong, clear peak between 0.5 and 5 eV, but rises to 72 μm² per μm³ by 5 eV. The sphere's plasmon needs ε₁ near −3.5 and a small ε₂.", "From 0.45 eV to 3.62 eV, ε₁ is negative for one polarisation and positive for another, and that is the widest of several such stretches. But to count as hyperbolic it has to be larger in size than ε₂ in both, and no such range is 0.05 eV wide. Within that stretch it comes nearest at 1.68 eV, where ε is −10 + 22i at 17° from c and 7.5 + 17i along b."]}, "run_times": {"this_property": ["r²SCAN single point with independent-particle optics (10 atoms, 245 k-points, 187 bands, k·p interpolation between the k-points): 3.0 min on 16 vCPUs (Intel Xeon)."]}}